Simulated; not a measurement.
{"formula": "Sc2Co2Ge", "space_group": "Immm", "property": "magnetic moments under pressure", "method": {"name": "r²SCAN, from cells of slightly less and more volume with the shape and atoms relaxed, at 0 K", "program": "dft", "known_error": "In our tests of r²SCAN on three strongly magnetic metals, the net moment's fall with pressure was within 12% of the measured one in two of them, but three times too small in YFe₂, and in 29 crystals whose d ln m/d ln V was 1 or more, another meta-GGA found no magnetic order in half, and typically differed by a factor of two in the rest."}, "notes": ["The remaining notes are on the crystal's structure and ground state.", "r²SCAN puts the magnetic metals Cr, Fe and Co too low in energy beside many of their compounds, so one that has been made can seem unstable, most of all where that element is among its competing phases.", "r²SCAN can give a metal moments that are too large, or that the real one lacks, and can choose the wrong order."], "structure": {"cell": {"a": 3.972, "b": 5.045, "c": 7.857}, "sites": [["Sc", "4i", 0, 0, 0.2961], ["Co", "4g", 0, 0.2799, 0], ["Ge", "2b", 0, 0.5, 0.5]], "relaxed_in": "r²SCAN", "starting_structure": "a calculated one from the Alexandria database"}, "values": {"log_moment_slope_with_log_volume": 2.5, "hydrostatic_bulk_modulus_GPa": 114}, "ground_state": {"method": "r²SCAN", "program": "dft", "energy_above_hull_meV_per_atom": 100, "magnetic_order": "ferromagnetic"}, "notes_on_the_results": {"notes": ["With 2% less and more volume (steps of 0.02 in ln V), and the shape and atoms relaxed, in the same magnetic order, the pressure changes by +2.38 and −2.20 GPa, which is a bulk modulus of 114 GPa. Each 1% of volume changes a by 0.23%, b by 0.24% and c by 0.52%.", "The integral of the spin density's size, which is 0.77 μB per atom, changes by −5.12% when squeezed and by +4.88% when stretched, so d ln m/d ln V is 2.50. The net moment changes by −0.004 and +0.014 μB per formula unit."]}, "run_times": {"this_property": ["r²SCAN relaxation in a fixed cell, 8 runs (5 atoms, 1,280 k-points, spin-polarised): from 15 s (2 steps) to 31 s (4 steps) on 16 vCPUs (Intel Xeon), summing to 2.9 min."]}}